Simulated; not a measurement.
{"formula": "MnFeCrO4", "space_group": "P4_122", "property": "orbital make-up of the electronic states", "method": {"name": "r²SCAN+U (U = 1.7 eV on Mn, 2.5 eV on Fe and 1 eV on Cr), with Löwdin's projections of the states", "program": "our DFT code", "known_error": "In our tests on eleven compounds of Cr to Ni, VASP's U, which acts on other orbitals than our DFT code's, gave the d states 1 to 9 points more of the valence edge, in one made the lowest empty state another band's, and moved the d states' centre up by up to 0.4 eV and the anion's p down by up to 0.6 in the five where those were compared, while another choice of orbitals often changes a share by 10 to 60% of itself."}, "notes": ["Our DFT code projects the states on free atoms' orbitals, made orthogonal by Löwdin's method, and our own script averages over energy, so counts and shares are approximate.", "A shell's centre is the mean energy of the middle 80% of its filled states, over all its element's atoms, and its marks are the means around their 10% and 90% points. Its count includes its share of the bonds, so a formally empty shell has one too.", "What a shell has below the lowest energy that is counted, as in the 2s bands of N, O and F, is left out, so its count can be short.", "Energies are from the valence-band top, and states are counted down to −12 eV. A shell may have gaps between its marks, so its centre is a mean and needn't be a level. Weight in a distant band can pull a mark far out, and the centre too.", "The U lowers the filled states of the shell that it acts on and raises the empty ones, so these figures depend on its size.", "The shares of the highest filled and the lowest empty state are means over any states that are degenerate with them. Those within 0.3 eV can differ, since a flatter band nearby can outweigh that state.", "The rest of the states lies in shells that aren't named, such as most elements' outer s, or in no orbital, as between the atoms. Most metals' empty p shells aren't projected on, so their neighbours' counts and shares take in part of that weight.", "The remaining notes are on the crystal's structure and ground state.", "In our tests on oxides, the gap in r²SCAN with a U missed measured ones by 0.5 eV on average, and was about as often too wide as too narrow.", "r²SCAN+U can choose the wrong magnetic order, or give one to a crystal that really has none."], "values": {"filled_shells": {"Mn 3d": {"electrons_per_atom": 5.2, "centre_eV": -2.53, "lower_mark_eV": -5.2, "upper_mark_eV": -0.7}, "Fe 3d": {"electrons_per_atom": 5.7, "centre_eV": -6.27, "lower_mark_eV": -7.6, "upper_mark_eV": -2.2}, "Cr 3d": {"electrons_per_atom": 4.1, "centre_eV": -2.5, "lower_mark_eV": -5.8, "upper_mark_eV": -0.4}, "O 2p": {"electrons_per_atom": 5.2, "centre_eV": -3.89, "lower_mark_eV": -6.2, "upper_mark_eV": -1.4}}, "shares_within_0.3_eV_of_the_valence_band_top_percent": {"O 2p": 39, "Cr 3d": 29, "Mn 3d": 25, "Fe 3d": 3, "the rest": 4}, "shares_within_0.3_eV_of_the_conduction_band_bottom_percent": {"Fe 3d": 88, "O 2p": 6, "Cr 3d": 3, "Mn 3d": 1, "the rest": 2}, "shares_of_the_highest_filled_state_percent": {"O 2p": 41, "Cr 3d": 29, "Mn 3d": 24, "Fe 3d": 3, "the rest": 4}, "shares_of_the_lowest_empty_state_percent": {"Fe 3d": 89, "O 2p": 7, "Cr 3d": 2, "the rest": 2}, "other_spins_edge_below_the_valence_band_top_eV": 0.91, "other_spins_edge_above_the_conduction_band_bottom_eV": 1.69, "top_and_bottom_have_opposite_spins": false}, "structure": {"cell": {"a": 6.004, "c": 8.502}, "sites": [["Mn", "4c", 0.2521, 0.2521, 0.375], ["Fe", "4a", 0, 0.251, 0], ["Cr", "4b", 0.5, 0.2491, 0], ["O", "8d", 0.0249, 0.2532, 0.7606], ["O", "8d", 0.2538, 0.4741, 0.9847]], "relaxed_in": "r²SCAN+U (U = 1.7 eV on Mn, 2.5 eV on Fe and 1 eV on Cr)", "starting_structure": "a calculated one from the Open Quantum Materials Database"}, "ground_state": {"method": "r²SCAN+U", "program": "our DFT code", "energy_above_hull_meV_per_atom": 0, "magnetic_order": "ferrimagnetic"}, "run_times": {"this_property": ["Our DFT code, r²SCAN+U single point with density of states (28 atoms, 48 k-points, 567-point k-mesh for the density of states, spin-polarised): 2.0 min on 16 vCPUs (AMD EPYC)."]}}